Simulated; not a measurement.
{"formula": "AlSnSbO6", "space_group": "P-31c", "property": "spin–orbit splittings at the band edges", "method": {"name": "r²SCAN with spin–orbit coupling", "program": "dft", "known_error": "In our tests on 11 semiconductors with no atom heavier than tellurium, r²SCAN's split-off energies were typically 5% under the measured ones (in Carrier and Wei, arXiv:cond-mat/0403409), while its gaps are usually too narrow, and its spin splittings have had only one test against measurement (Sakano et al., arXiv:1205.3005)."}, "notes": ["The bands, and so the gap, were made self-consistent with spin–orbit coupling, with no atom moved.", "The crystal has an inversion, which with time reversal keeps every level twofold, so no band's spins are split.", "Coordinates of k are in the reciprocal axes of the conventional cell.", "The remaining notes are on the crystal's structure and ground state.", "The gap in r²SCAN is typically 20 to 30% too narrow, by our tests."], "values": {"r²SCAN_gap_without_the_coupling_eV": 2.51, "r²SCAN_gap_with_the_coupling_eV": 2.51, "valence_top_at": "near k = (0.12, 0.08, 0)", "conduction_bottom_at": "Γ", "valence_spin_splitting_meV": 0, "valence_spin_splitting_coefficient_α_eV_Å": 0, "conduction_spin_splitting_meV": 0, "conduction_spin_splitting_coefficient_α_eV_Å": 0}, "structure": {"cell": {"a": 4.997, "c": 8.867}, "sites": [["Al", "2c", "1/3", "2/3", 0.25], ["Sn", "2b", 0, 0, 0], ["Sb", "2d", "2/3", "1/3", 0.25], ["O", "12i", 0.0113, 0.3521, 0.1323]], "relaxed_in": "r²SCAN", "starting_structure": "a calculated one from the Alexandria database"}, "ground_state": {"method": "r²SCAN", "program": "dft", "energy_above_hull_meV_per_atom": 42, "magnetic_order": "none"}, "notes_on_the_results": {"notes": ["Without the coupling, neither edge is a threefold level that lies clear of the other bands, so no split-off energy is given."]}, "run_times": {"this_property": ["r²SCAN+SOC single point with band energies (18 atoms, 75 k-points, with a search for the band edges over many further k-points): 15 s on 16 vCPUs (AMD EPYC)."]}}